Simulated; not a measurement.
{"formula": "Sr3EuIrO6", "space_group": "R-3c", "property": "band gap", "method": {"name": "HSE06, without phonons or spin–orbit coupling", "program": "dft", "known_error": "We have no test on trivalent europium, whose empty 4f level may set the gap, and in our tests on three chalcogenides of divalent europium, whose gaps start from 4f levels, HSE06 was 1 to 1.5 eV narrower than the measured gap."}, "notes": ["HSE06's band edges were sought on its k-mesh, at points where the ground state's bands lie at or near their edges, and where its own levels pointed to a narrower gap. So a place that symmetry doesn't fix is usually taken from those bands, and is only rough.", "HSE06 with spin–orbit coupling isn't set up here for magnets.", "Spin–orbit coupling, which is left out, splits a partly filled f shell, and may change this gap markedly.", "Coordinates of k are in the reciprocal axes of the conventional cell.", "The remaining notes are on the crystal's structure and ground state.", "r²SCAN puts Eu's filled 4f levels too high, which narrows the gap of a compound of divalent Eu or closes it, and its volume can be 5% too small. It also binds trivalent Eu too weakly, by about 0.6 eV for each Eu atom beyond its usual error, in our test against measurement.", "The ground state's two gaps alone don't show whether spin–orbit coupling has inverted the bands.", "r²SCAN can choose the wrong magnetic order, or give one to a crystal that really has none."], "caution": "The crystal's structure or ground state is in some doubt; see the notes after the results.", "structure": {"cell": {"a": 9.804, "c": 11.527}, "sites": [["Sr", "18e", 0.3684, 0, 0.25], ["Eu", "6a", 0, 0, 0.25], ["Ir", "6b", 0, 0, 0], ["O", "36f", 0.0246, 0.1825, 0.3925]], "relaxed_in": "r²SCAN", "starting_structure": "a guess, made by putting other elements into another crystal's structure, and relaxing or resizing it with learned potentials"}, "values": {"band_gap_eV": 1.65, "gap_type": "indirect, but nearly direct", "valence_top_at": "zone-boundary point k = (0.5, 0.5, 0)", "conduction_bottom_at": "near k = (0, 0, 0.65)", "least_direct_gap_eV": 1.67, "least_direct_gap_at": "zone-boundary point k = (0.5, 0.5, 0)", "band_gap_with_spin_orbit_eV": null}, "ground_state": {"method": "r²SCAN", "program": "dft", "energy_above_hull_meV_per_atom": 0, "band_gap_eV": 0.19, "band_gap_with_spin_orbit_eV": 0.29, "magnetic_order": "antiferromagnetic"}, "notes_on_the_results": {"notes": ["The remaining notes are on the crystal's structure and ground state.", "Its Eu has a moment of about 6 μB, which marks it as trivalent, or nearly so. The real trivalent ion has no moment in its ground state, since its orbital moment, which is left out here, cancels its spin. r²SCAN also puts its one empty majority-spin 4f level at or just above the Fermi level, which closes any real gap or makes it far too narrow."]}, "run_times": {"this_property": ["HSE06 single point with band energies (22 atoms, 3×3×3 k-mesh, bands at 5 k-points, spin-polarised): 2.9 min on 16 vCPUs (Intel Xeon)."]}}